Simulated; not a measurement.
{"formula": "Ca2ZnAl6", "space_group": "C2/m", "property": "plasma frequency and Fermi velocity", "method": {"name": "r²SCAN", "program": "The DFT code and BoltzTraP2 26.3.1", "known_error": "In our tests on 28 metals, its plasma frequencies missed the measured ones by 13% in the median and were mostly too high, most of all in the magnets Fe and FeSn, at 1.7 and 2.6 times the measured."}, "notes": ["BoltzTraP2 interpolated the bands from 826 irreducible k-points. The sums over the Fermi surface are at 300 K, without spin–orbit coupling. The plasma frequency is Drude's, unscreened. All electrons are taken to have one mean free path λ, which isn't calculated. Correlations that make electrons heavier are left out."], "values": {"plasma_frequency_eV": 4.73, "rms_fermi_velocity_1e5_m_per_s": 7.31, "resistivity_times_mean_free_path_1e-16_ohm_m2": 17.0, "lowest_plasma_frequency_eV": 4.06, "highest_plasma_frequency_eV": 5.43, "resistivity_times_mean_free_path_along_best_axis_1e-16_ohm_m2": 13.6, "resistivity_times_mean_free_path_along_worst_axis_1e-16_ohm_m2": 21.4}, "structure": {"cell": {"a": 9.987, "b": 5.855, "c": 6.316, "beta": 103.44}, "sites": [["Ca", "4i", 0.3511, 0, 0.131], ["Zn", "2a", 0, 0, 0], ["Al", "4i", 0.1189, 0, 0.6773], ["Al", "8j", 0.1338, 0.2667, 0.3403]], "relaxed_in": "r²SCAN", "starting_structure": "a calculated one from the Alexandria database"}, "ground_state": {"method": "r²SCAN", "program": "dft", "energy_above_hull_meV_per_atom": 84, "magnetic_order": "none"}, "notes_on_the_results": {"notes": ["The plasma frequency is 5.43 eV at 4° from a, 4.60 along b and 4.06 at 4° from the normal to the ab plane, with a root mean square of 4.73. On their own k-mesh, these sums have 0.32 states per eV and atom at the Fermi level.", "The resistivity times λ is 13.6 × 10⁻¹⁶ Ω m² at 2° from a, 17.8 along b and 21.4 at 2° from the normal to the ab plane, with a harmonic mean of 17.0."]}, "run_times": {"this_property": ["r²SCAN single point with band energies, 5 runs (9 atoms, 240 k-points): from 7 s (bands at 114 k-points) to 12 s (bands at 826 k-points) on 16 vCPUs (AMD EPYC), summing to 46 s.", "BoltzTraP2, band interpolation and Boltzmann transport, 3 runs (9 atoms, 5 bands): from 8 s (114 irreducible k-points) to 11 s (355 irreducible k-points) on 4 vCPUs (AMD EPYC), summing to 27 s.", "Together these used 14 vCPU-minutes."]}}